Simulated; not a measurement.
{"formula": "MgCu4ZnGa2", "space_group": "P4/mmm", "property": "Bader charges", "method": {"name": "r²SCAN, with Bader's analysis of the density", "program": "our DFT code", "known_error": "In our tests on over 100 crystals, our DFT code's and VASP's mean charges of an element differed by 0.01 e in the median, and by about 0.3 e at most, in perchlorates, where our DFT code's match a calculation with all the electrons."}, "notes": ["Sites are numbered by element in the order of the structure's list, and are given only where an element's atoms differ by 0.05 e or more.", "A Bader charge is not an oxidation state: in a salt it's usually smaller, and in an alloy it also counts how the atoms share the space.", "Our own script averages the atoms' charges, and gives any maximum of the density on a bond between two like atoms of a non-metal or metalloid to those atoms.", "Electrons between the atoms, as in an electride, count as an atom's unless the density has a maximum there."], "values": {"mean_charges_e": {"Mg": 1.6, "Cu": -0.41, "Zn": 0.27, "Ga": -0.12}, "charges_of_unlike_sites_e": {"Ga1": -0.03, "Ga2": -0.22}, "mean_basin_volumes_Å3": {"Mg": 5.3, "Cu": 14.5, "Zn": 12.0, "Ga": 15.4}}, "structure": {"cell": {"a": 4.203, "c": 6.004}, "sites": [["Mg", "1a", 0, 0, 0], ["Cu", "4i", 0, 0.5, 0.2628], ["Zn", "1d", 0.5, 0.5, 0.5], ["Ga", "1b", 0, 0, 0.5], ["Ga", "1c", 0.5, 0.5, 0]], "relaxed_in": "r²SCAN", "starting_structure": "a calculated one from the Open Quantum Materials Database"}, "ground_state": {"method": "r²SCAN", "program": "our DFT code", "energy_above_hull_meV_per_atom": 66, "magnetic_order": "none"}, "run_times": {"this_property": ["Our DFT code, r²SCAN single point with Bader charges (8 atoms, 810 k-points): 28 s on 4 vCPUs (AMD EPYC)."]}}